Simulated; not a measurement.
{"material": "amorphous Ge₇Se₇₃Te₂₀", "family": "selector and phase-change alloys", "design": {"base": "Se", "second": "Ge", "second_percent": 7, "third": "Te", "third_percent": 20, "fourth": null, "fourth_percent": 0}, "nominal_atomic_percent": {"Ge": 7.0, "Se": 73.0, "Te": 20.0}, "method": "One cell of this glass. A learned potential (a NEP) made a melt of about 100 atoms at 1400 K. The DFT code then cooled it on r²SCAN+rVV10's own forces, from 1200 to 300 K at 14 K/ps under 0.3 GPa, at Γ, with large-core PAW datasets, a cutoff of 300 eV, a smearing of 0.15 eV, steps of 10 fs and a loose convergence of the electrons. It then relaxed the atoms and the volume at 0 K, with its usual datasets. One cell's values scatter about the glass's. The load was chosen to bring six trial glasses near their measured densities when a learned potential cooled them. So fast a quench leaves more disorder than a real glass has, and the composition may really crystallise or unmix. The DFT code calculated the cells in r²SCAN+rVV10 at Γ, without spin. A cell counts as relaxed if no force is over 0.15 eV/Å. A learned potential proposes how the ions follow a strain or a field, and directions in which it slides are pinned. That can leave one cell's modulus a fifth too high. The moduli are Voigt's averages, an upper bound. Neighbours are counted within 0.4 Å of the sum of their covalent radii but not across four-membered rings, and their means are over the atoms. The mean bond length averages each kind of bond's median. The formation energy is from the elements' crystals, in the same build and at the same cutoff but on their own k-meshes, with no correction. The electrons' responses are plain r²SCAN's. ε∞ and the Born charges are by perturbation theory, on a shifted 2×2×2 mesh. The spectrum is the DFT code's, of independent electrons on a 2×2×2 mesh, with the empty bands raised by HSE06's shift. Tauc's line is fitted where α is 100,000 to 400,000 per cm. The index is at 1550 nm, from that spectrum alone. The index leaves out the defects' absorption, below the Tauc gap or under 0.25 eV in r²SCAN. From that cut up to the foot of the range of Tauc's fit, or to 0.2 eV above the cut if that is higher, ε₂ is capped by a curve of Tauc's form, (1 − cut/E)², which is scaled to meet the spectrum there, so that ε₂ falls to zero with no step. That shape is a choice. The cut, and the share of ε₂ that the cap keeps, are the whole glass's. A nearly gapless cell's index can be a fifth from the others'. In plain r²SCAN this cell's gap is 1.00 eV at Γ, but 0.92 eV on the spectrum's mesh, so a gap at Γ overstates its band gap.", "check_against_measurements": "None of these values has been checked against measurements.", "atoms_in_the_cell": {"Ge": 7, "Se": 73, "Te": 20}, "density_g_per_cm3": 4.592, "youngs_modulus_gpa": null, "mean_coordination": 2.2, "mean_bond_length_angstrom": 2.454, "formation_energy_ev_per_atom": 0.018, "static_dielectric_constant": 11.383, "refractive_index": 2.871, "tauc_gap_ev": 1.353, "bulk_modulus_gpa": null, "shear_modulus_gpa": null, "electronic_dielectric_constant": 8.408, "hse06_gap_between_levels_at_gamma_ev": 1.465, "failures": [], "structure_relaxed_by_dft": {"cubic_cell_side_angstrom": 14.723, "positions_angstrom": {"Ge": [[11.642, 8.685, 12.706], [12.6, 13.858, 5.146], [13.506, 0.83, 11.38], [11.275, 14.596, 8.319], [6.911, 1.744, 13.091], [10.018, 6.445, 5.313], [13.963, 9.302, 9.765]], "Se": [[0.775, 1.649, 2.806], [1.629, 2.84, 6.278], [9.421, 14.372, 9.76], [3.286, 8.205, 4.93], [12.086, 4.852, 2.704], [0.961, 1.761, 11.185], [2.64, 12.416, 0.444], [3.089, 1.297, 7.475], [3.452, 6.243, 6.171], [13.304, 2.884, 8.314], [8.855, 2.442, 14.168], [7.592, 14.712, 6.536], [2.525, 12.185, 5.926], [11.382, 1.997, 7.215], [8.521, 3.66, 10.662], [10.976, 12.966, 6.612], [3.718, 7.899, 11.606], [0.288, 6.449, 13.719], [12.907, 5.456, 13.846], [8.088, 6.802, 1.311], [7.842, 11.334, 7.215], [7.888, 1.041, 8.64], [0.106, 6.126, 8.105], [9.241, 5.425, 7.348], [4.413, 10.74, 8.434], [9.337, 8.848, 12.07], [0.789, 4.721, 9.871], [12.378, 10.88, 13.236], [8.919, 10.244, 9.035], [5.309, 1.91, 0.147], [2.289, 12.884, 2.745], [5.986, 8.191, 10.885], [14.271, 10.455, 14.506], [6.929, 12.53, 3.888], [13.547, 14.119, 13.271], [4.887, 5.463, 2.137], [12.57, 10.33, 8.123], [2.332, 3.739, 0.277], [9.218, 12.102, 3.549], [8.363, 11.269, 14.513], [0.525, 2.294, 0.532], [12.896, 12.341, 3.35], [9.351, 6.95, 10.717], [7.05, 14.227, 12.264], [13.054, 7.587, 11.128], [14.535, 14.695, 6.221], [8.843, 8.4, 4.797], [13.037, 13.86, 9.709], [10.823, 13.792, 0.857], [3.199, 13.254, 11.427], [0.583, 8.902, 2.528], [11.09, 14.41, 13.346], [8.76, 0.92, 2.906], [1.069, 8.19, 8.674], [4.862, 13.054, 0.053], [11.57, 7.227, 14.621], [12.307, 6.95, 5.75], [1.361, 5.799, 0.982], [6.001, 9.96, 6.842], [6.763, 7.723, 14.294], [12.583, 10.231, 4.528], [12.901, 9.025, 2.573], [6.315, 3.29, 11.339], [10.652, 8.959, 8.097], [3.168, 4.674, 9.742], [3.612, 5.593, 11.875], [2.779, 0.441, 2.942], [12.651, 0.284, 1.806], [1.276, 9.871, 12.881], [9.371, 5.105, 12.294], [11.707, 2.31, 11.833], [9.826, 4.881, 3.452], [5.738, 3.653, 7.077]], "Te": [[5.693, 2.988, 4.6], [0.655, 11.199, 10.867], [12.217, 4.234, 10.161], [0.867, 9.052, 5.106], [5.262, 14.376, 10.448], [5.902, 10.556, 14.652], [5.68, 10.69, 10.631], [6.88, 7.006, 3.604], [4.269, 6.988, 0.184], [6.561, 14.493, 2.159], [6.901, 3.924, 0.827], [2.838, 4.28, 4.579], [1.966, 0.2, 12.951], [6.764, 5.976, 7.216], [8.395, 2.056, 5.15], [4.241, 14.167, 6.273], [9.181, 10.139, 1.95], [11.954, 1.389, 4.036], [13.221, 4.698, 4.952], [0.768, 12.814, 7.627]]}}, "notes_on_the_results": {"why_null": "Values of youngs_modulus_gpa, bulk_modulus_gpa and shear_modulus_gpa that aren't known to be sound are left out."}, "run_times": ["melt and quench on a learned NEP in LAMMPS, and an anneal on PET-MAD-S 1.6, of which only 4 hot melts are used here, 6 runs (100 atoms): 658 to 1,035 s each on 4 vCPUs (AMD EPYC, Intel Xeon).", "r²SCAN+rVV10 dynamics in the DFT code, for one of a quench's four stages, 16 runs (100 atoms): 163 to 299 s each on one H100.", "r²SCAN+rVV10 relaxation, 4 runs (100 atoms): 177 to 590 s each on 8 vCPUs (Intel Xeon).", "r²SCAN optical spectrum and HSE06 levels in the DFT code, 4 runs (100 atoms): 158 to 253 s each on 16 vCPUs (Intel Xeon).", "r²SCAN+rVV10 elastic constants in the DFT code, with the ions' moves proposed by the learned potential PET-MAD-S 1.6, 4 runs (100 atoms): 212 to 366 s each on 16 vCPUs (AMD EPYC, Intel Xeon).", "r²SCAN response to a field in the DFT code, 4 runs (100 atoms): 20 to 29 s each on one H100.", "r²SCAN+rVV10 force constants in the DFT code, along moves proposed by the learned potential PET-MAD-S 1.6, 4 runs (100 atoms): 133 to 307 s each on 16 vCPUs (AMD EPYC, Intel Xeon)."]}